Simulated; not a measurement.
{"material": "amorphous Ga₁₆Se₈₄", "family": "infrared chalcogenide glasses", "design": {"base": "Se", "second": "Ga", "second_percent": 16, "third": null, "third_percent": 0, "fourth": null, "fourth_percent": 0}, "nominal_atomic_percent": {"Ga": 16.0, "Se": 84.0}, "method": "One cell of this glass, which learned potentials quenched from the melt and DFT then relaxed. One cell's values scatter about the glass's. The melts were cooled under a load, which was chosen to bring six trial glasses near their measured densities. So fast a quench leaves more disorder than a real glass has, and the composition may really crystallise or unmix. VASP then calculated the cells in r²SCAN+rVV10 at one k-point, without spin. A learned potential proposes how the ions follow a strain or a field, and directions in which it slides are pinned. That can leave one cell's modulus a fifth too high. The moduli are Voigt's averages, an upper bound. Neighbours are counted within 0.4 Å of the sum of their covalent radii but not across four-membered rings, and their means are over the atoms. The mean bond length averages each kind of bond's median. The formation energy is from the elements' crystals and molecules, with no correction. The electrons' responses are plain r²SCAN's. The spectrum is of independent electrons on a finer mesh, with the empty bands raised by HSE06's shift. Tauc's line is fitted where α is 100,000 to 400,000 per cm. The index is at 1550 nm, from that spectrum alone. The index leaves out the defects' absorption, below the Tauc gap or under 0.25 eV in r²SCAN. A nearly gapless cell's index can be a fifth from the others'.", "check_against_measurements": {"summary": "Against measurements on chalcogenide films and glasses, this method's mean error, and its root-mean-square error in a change, were: density 3% low and 4% (32 cases, and 1 with no value); Young's modulus 14% low and 20% (32 cases); index 7% high and 11% (18 cases); dielectric constant κ 4% high and 24% (8 cases, and 2 with no value); Tauc gap 22% low and 29% (27 cases). Over amorphous materials of all sorts, they were 1% high and 2% for 50 bond lengths, and 1% high and 13% for 53 coordination numbers. Between like materials the Tauc gap did no better than predicting no change. There were too few cases to judge dielectric constant κ. No formation energy or thermal conductivity was compared.", "properties": {"density": {"bar": "met", "least_change_taken_as_resolved": "10%"}, "Young's modulus": {"bar": "missed, with an error in a change of 20%, against a bar of 13% and 44% for predicting no change", "least_change_taken_as_resolved": "22%"}, "refractive index": {"bar": "missed, with an error in a change of 11%, against a bar of 3.5% and 22% for predicting no change", "least_change_taken_as_resolved": "13%"}, "mean bond length": {"bar": "missed, with an error in a change of 2.7% among films, against a bar of 2% and 22% for predicting no change", "least_change_taken_as_resolved": "4%"}, "mean coordination number": {"bar": "missed, with an error in a change of 13% (15% among films), against a bar of 10% and 69% for predicting no change", "least_change_taken_as_resolved": "17%"}}, "failed": {"Tauc gap, between like materials": "an error in a change of 29%, against a bar of 9% and 24% for predicting no change"}}, "atoms_in_the_cell": {"Ga": 16, "Se": 84}, "density_g_per_cm3": 4.393, "youngs_modulus_gpa": 13.554, "mean_coordination": 2.44, "mean_bond_length_angstrom": 2.4, "formation_energy_ev_per_atom": -0.172, "bulk_modulus_gpa": 12.205, "shear_modulus_gpa": 5.154, "failures": [], "structure_from_the_learned_potential": {"cubic_cell_side_angstrom": 14.291, "positions_angstrom": {"Ga": [[11.844, 3.705, 2.356], [8.726, 5.217, 6.703], [7.75, 3.457, 11.044], [10.221, 2.396, 8.205], [9.399, 2.385, 4.223], [7.475, 0.395, 9.327], [12.862, 4.09, 13.366], [8.96, 8.551, 5.827], [8.657, 5.758, 2.99], [12.403, 12.799, 2.914], [11.333, 7.001, 0.446], [10.314, 1.935, 11.487], [11.993, 9.542, 4.29], [13.984, 7.154, 12.157], [11.781, 0.804, 0.5], [12.662, 9.885, 0.377]], "Se": [[12.447, 1.732, 12.626], [7.77, 4.742, 14.217], [4.76, 2.671, 13.101], [7.439, 9.549, 7.5], [12.43, 13.102, 5.328], [2.447, 6.374, 1.421], [11.064, 6.046, 2.695], [12.53, 10.92, 6.24], [1.254, 13.865, 9.004], [3.573, 11.579, 10.682], [7.629, 6.812, 1.06], [10.166, 2.303, 1.379], [13.031, 9.227, 9.461], [7.101, 5.536, 12.107], [4.406, 5.293, 2.111], [9.037, 8.429, 11.275], [2.83, 4.037, 12.764], [7.65, 6.625, 5.024], [1.357, 8.529, 11.063], [1.3, 13.787, 5.842], [2.314, 12.912, 0.05], [8.82, 14.274, 4.087], [6.03, 9.569, 13.12], [9.931, 0.35, 9.571], [12.097, 7.45, 10.68], [13.596, 0.253, 1.908], [4.042, 0.87, 11.767], [9.2, 13.512, 6.259], [10.702, 7.908, 7.369], [7.649, 3.602, 3.114], [3.63, 5.484, 11.05], [2.303, 7.292, 6.135], [13.413, 10.623, 2.592], [7.648, 6.209, 8.688], [3.38, 7.618, 11.905], [2.45, 8.343, 2.661], [1.889, 12.623, 3.881], [10.551, 13.09, 14.127], [5.41, 8.646, 6.997], [5.85, 9.587, 3.083], [1.591, 6.291, 8.154], [7.011, 13.66, 7.151], [3.507, 14.07, 6.728], [7.402, 11.182, 14.082], [9.669, 9.614, 3.83], [13.314, 13.827, 9.83], [4.084, 9.682, 1.597], [10.056, 3.954, 10.086], [8.342, 1.917, 12.786], [11.187, 10.786, 9.46], [2.224, 2.693, 3.562], [3.162, 1.563, 1.804], [5.462, 6.379, 8.029], [10.391, 9.191, 0.36], [0.185, 4.855, 11.771], [13.753, 7.671, 0.243], [1.847, 11.605, 9.136], [11.662, 2.964, 4.632], [6.907, 9.261, 10.923], [1.467, 11.041, 13.204], [6.228, 13.219, 13.675], [3.077, 10.891, 4.93], [3.089, 2.993, 8.506], [13.332, 7.553, 4.611], [4.12, 2.034, 6.65], [6.282, 2.431, 9.516], [6.961, 12.723, 10.658], [11.063, 5.714, 6.591], [5.343, 11.378, 4.569], [4.643, 14.201, 2.709], [12.466, 2.253, 7.364], [10.331, 10.403, 11.575], [0.57, 8.866, 5.889], [13.44, 11.492, 13.069], [1.155, 4.072, 7.653], [10.089, 12.556, 2.063], [6.528, 0.186, 1.351], [5.402, 11.938, 9.115], [1.984, 0.341, 12.769], [3.86, 4.305, 4.141], [13.881, 3.923, 1.201], [13.335, 1.847, 9.525], [10.904, 5.44, 13.011], [8.443, 2.813, 6.606]]}}, "structure_relaxed_by_dft": {"cubic_cell_side_angstrom": 14.308, "positions_angstrom": {"Ga": [[11.807, 3.756, 2.289], [9.034, 5.086, 6.527], [7.879, 3.344, 10.997], [10.307, 2.208, 8.163], [9.197, 2.337, 4.319], [7.527, 0.303, 9.296], [12.842, 3.912, 13.376], [9.254, 8.495, 5.782], [8.653, 5.761, 2.951], [12.47, 12.773, 2.783], [11.326, 7.037, 0.474], [10.402, 1.768, 11.443], [12.001, 9.882, 4.307], [13.736, 7.194, 12.025], [11.788, 0.774, 0.463], [12.691, 9.834, 0.308]], "Se": [[12.532, 1.573, 12.598], [8.399, 4.805, 14.013], [4.554, 2.648, 13.053], [8.086, 9.703, 7.568], [12.567, 13.323, 5.122], [2.803, 6.257, 1.301], [11.073, 6.078, 2.699], [12.529, 11.253, 6.227], [0.914, 13.3, 8.356], [3.418, 11.735, 10.516], [7.739, 6.757, 0.915], [10.206, 2.297, 1.351], [12.694, 9.729, 9.785], [7.14, 5.395, 12.123], [4.73, 5.444, 2.294], [8.583, 8.828, 11.411], [2.708, 4.0, 12.495], [7.798, 6.636, 5.058], [1.186, 8.399, 10.93], [1.608, 0.015, 5.299], [2.361, 12.609, 0.181], [8.735, 14.268, 4.043], [5.632, 9.58, 13.481], [9.96, 0.179, 9.561], [11.74, 7.836, 10.769], [13.638, 0.215, 1.786], [3.886, 0.73, 11.884], [9.248, 13.456, 6.177], [11.282, 7.72, 6.996], [7.645, 3.613, 3.035], [3.675, 5.682, 11.11], [2.188, 7.159, 5.798], [13.537, 10.564, 2.555], [8.591, 6.252, 8.634], [3.021, 7.646, 12.183], [2.225, 8.212, 2.495], [1.864, 12.044, 4.631], [10.353, 13.188, 14.14], [5.998, 8.784, 7.498], [5.57, 9.39, 3.428], [2.442, 6.468, 8.033], [7.07, 13.636, 7.106], [3.78, 0.165, 6.327], [7.107, 11.162, 0.017], [9.741, 9.586, 3.749], [13.546, 13.75, 9.969], [3.83, 9.774, 1.868], [10.204, 3.775, 10.062], [8.465, 1.87, 12.797], [10.755, 10.949, 9.276], [2.262, 3.085, 3.746], [2.846, 1.895, 1.857], [6.317, 6.503, 8.465], [10.398, 9.213, 0.256], [13.927, 4.88, 11.521], [13.716, 7.588, 0.145], [1.69, 11.207, 9.017], [11.567, 2.915, 4.62], [6.323, 9.281, 11.201], [1.438, 10.924, 13.117], [6.108, 13.258, 13.731], [3.622, 11.178, 5.914], [3.017, 2.941, 8.821], [12.954, 7.764, 5.258], [4.129, 2.389, 6.792], [6.338, 2.342, 9.541], [6.688, 12.655, 10.569], [11.375, 4.982, 5.951], [5.564, 11.409, 4.588], [4.194, 0.033, 2.533], [12.58, 1.953, 7.38], [9.679, 10.929, 11.352], [0.617, 8.913, 6.011], [13.431, 11.414, 12.998], [1.327, 4.378, 8.145], [10.133, 12.379, 1.966], [6.225, 0.264, 1.359], [5.172, 12.12, 8.903], [1.956, 0.179, 13.148], [4.078, 4.47, 4.351], [13.88, 3.949, 1.179], [13.556, 1.744, 9.484], [10.765, 5.356, 13.077], [8.407, 2.745, 6.659]]}}, "run_times": ["melt and quench on a learned NEP in LAMMPS, and an anneal on PET-MAD-S 1.6, 6 runs (100 atoms): 830 to 1,486 s each on 4 vCPUs (AMD EPYC).", "r²SCAN+rVV10 relaxation in VASP, 6 runs (100 atoms): 815 to 3,529 s each on 16 vCPUs (AMD EPYC, Intel Xeon).", "a step, with no result, 4 runs: 82 to 144 s each on 16 vCPUs (AMD EPYC, Intel Xeon).", "r²SCAN+rVV10 elastic constants in VASP, 4 runs (100 atoms): 1,065 to 1,963 s each on 16 vCPUs (AMD EPYC, Intel Xeon).", "HSE06 levels in VASP, 4 runs (100 atoms): 233 to 285 s each on 16 vCPUs (AMD EPYC).", "r²SCAN optical spectrum in VASP, 4 runs (100 atoms): 453 to 1,021 s each on 16 vCPUs (AMD EPYC).", "r²SCAN+rVV10 elastic constants in VASP, with no result: 365 s on 16 vCPUs (AMD EPYC)."]}